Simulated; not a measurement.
{"material": "amorphous Sb₂₈Ge₁₃Ga₆Te₅₃", "family": "selector and phase-change alloys", "design": {"base": "Te", "second": "Sb", "second_percent": 28, "third": "Ge", "third_percent": 13, "fourth": "Ga", "fourth_percent": 6}, "nominal_atomic_percent": {"Ga": 6.0, "Ge": 13.0, "Sb": 28.0, "Te": 53.0}, "method": "A learned potential (a NEP) cooled 6 melts of about 100 atoms (starting temperature 1200 K) at 0.7 to 2.1 K/ps, under 0.3 GPa, and another, PET-MAD, annealed them. r²SCAN+rVV10 then relaxed each glass's atoms and volume at 0 K. The melts were cooled under a load, which was chosen to bring six trial glasses near their measured densities. So fast a quench leaves more disorder than a real glass has, and the composition may really crystallise or unmix. The cells were relaxed in r²SCAN+rVV10 at one k-point, without spin, first by VASP and then more tightly by our DFT code, which moved a cell's atoms by up to 0.11 Å. The density, the neighbours, the spectrum and HSE06's levels are our DFT code's, of the cells as it left them. The moduli, the formation energy and any dielectric constant are VASP's, of the cells as VASP had left them. A cell counts as relaxed if no force is over 0.15 eV/Å. A learned potential proposes how the ions follow a strain or a field, and directions in which it slides are pinned. That can leave one cell's modulus a fifth too high. The moduli are Voigt's averages, an upper bound. Neighbours are counted within 0.4 Å of the sum of their covalent radii but not across four-membered rings, and their means are over the atoms. The mean bond length averages each kind of bond's median. The formation energy is from the elements' crystals and molecules, whose runs had their own cutoff and k-meshes, with no correction. The electrons' responses are plain r²SCAN's. The spectrum is our DFT code's, of independent electrons on a 2×2×2 mesh, with the empty bands raised by HSE06's shift. Tauc's line is fitted where α is 100,000 to 400,000 per cm. The index is at 1550 nm, from that spectrum alone. The index leaves out the defects' absorption, below the Tauc gap or under 0.25 eV in r²SCAN. A nearly gapless cell's index can be a fifth from the others'. In plain r²SCAN the mean gap of the cells is 0.45 eV at Γ, but 0.25 eV on the spectrum's mesh, so a gap at Γ can overstate a cell's band gap.", "check_against_measurements": {"summary": "Against measurements on chalcogenide films and glasses, this method's mean error, and its root-mean-square error in a change, were: density 3% low and 4% (32 cases, and 1 with no value); Young's modulus 14% low and 20% (32 cases); index 7% high and 11% (18 cases); dielectric constant κ 4% high and 24% (8 cases, and 2 with no value); Tauc gap 22% low and 29% (27 cases). Over amorphous materials of all sorts, they were 1% high and 2% for 50 bond lengths, and 1% high and 13% for 53 coordination numbers. Between like materials the Tauc gap did no better than predicting no change. There were too few cases to judge dielectric constant κ. No formation energy or thermal conductivity was compared. The check didn't have our DFT code's relaxation, spectra and levels, so the errors with those are untested.", "properties": {"density": {"bar": "met", "least_change_taken_as_resolved": "10%"}, "Young's modulus": {"bar": "missed, with an error in a change of 20%, against a bar of 13% and 44% for predicting no change", "least_change_taken_as_resolved": "22%"}, "refractive index": {"bar": "missed, with an error in a change of 11%, against a bar of 3.5% and 22% for predicting no change", "least_change_taken_as_resolved": "13%"}, "mean bond length": {"bar": "missed, with an error in a change of 2.7% among films, against a bar of 2% and 22% for predicting no change", "least_change_taken_as_resolved": "4%"}, "mean coordination number": {"bar": "missed, with an error in a change of 13% (15% among films), against a bar of 10% and 69% for predicting no change", "least_change_taken_as_resolved": "17%"}}, "failed": {"Tauc gap, between like materials": "an error in a change of 29%, against a bar of 9% and 24% for predicting no change"}}, "density_g_per_cm3": {"mean": 5.764, "standard_error": 0.022, "cells": 6}, "youngs_modulus_gpa": null, "refractive_index": {"mean": 4.92, "standard_error": 0.141, "cells": 6}, "tauc_gap_ev": {"mean": 0.549, "standard_error": 0.043, "cells": 6}, "mean_coordination": {"mean": 2.863, "standard_error": 0.033, "cells": 6}, "mean_bond_length_angstrom": {"mean": 2.811, "standard_error": 0.008, "cells": 6}, "formation_energy_ev_per_atom": {"mean": -0.019, "standard_error": 0.003, "cells": 6}, "reuss_lower_bound_on_youngs_modulus_gpa": null, "neighbours": {"Ga": {"Ge": {"number": 0.139, "median_distance_angstrom": 2.495}, "Sb": {"number": 0.056, "median_distance_angstrom": 2.706}, "Te": {"number": 3.806, "median_distance_angstrom": 2.648}}, "Ge": {"Ga": {"number": 0.064, "median_distance_angstrom": 2.495}, "Ge": {"number": 0.128, "median_distance_angstrom": 2.55}, "Sb": {"number": 0.321, "median_distance_angstrom": 2.74}, "Te": {"number": 2.795, "median_distance_angstrom": 2.747}}, "Sb": {"Ge": {"number": 0.149, "median_distance_angstrom": 2.74}, "Sb": {"number": 0.762, "median_distance_angstrom": 2.942}, "Te": {"number": 2.369, "median_distance_angstrom": 2.894}}, "Te": {"Ga": {"number": 0.431, "median_distance_angstrom": 2.648}, "Ge": {"number": 0.686, "median_distance_angstrom": 2.747}, "Sb": {"number": 1.252, "median_distance_angstrom": 2.894}, "Te": {"number": 0.031, "median_distance_angstrom": 2.827}}}, "spectrum": {"note": "Near and below the gap it includes the defect states that so fast a quench leaves. There one cell's transition can dominate, and so coarse a mesh can exaggerate it. Points that those lowest transitions dominate are left out.", "photon_energy_ev": [1.0, 1.5, 2.0, 2.5, 3.0, 3.5], "epsilon_2": [8.325, 15.651, 19.667, 20.789, 19.199, 16.273]}, "each_cells_hse06_gap_between_levels_at_gamma_ev": [0.372, 0.769, 0.886, 0.425, 0.683, 0.729], "hse06_shift_of_the_spectrum_ev": 0.247, "each_cells_refractive_index": [4.787, 5.469, 4.825, 4.575, 4.687, 5.152], "notes_on_the_results": {"why_null": "Values of youngs_modulus_gpa and reuss_lower_bound_on_youngs_modulus_gpa that aren't known to be sound are left out.", "remarks": ["1 of the 6 melts showed Bragg peaks at first, and ended amorphous only when cooled again, faster.", "Cell 1 gave no response to a field. As VASP had left it, its gap in r²SCAN is under 0.25 eV, which is too narrow for a finite field.", "Cell 2 gave no response to a field. The electrons didn't reach self-consistency.", "Cell 3 gave no response to a field. As VASP had left it, its Born charges missed their sum rule by over 0.1 e an atom, as a stalled run's can, and it is left out.", "Cell 4 gave no response to a field. As VASP had left it, its gap in r²SCAN is under 0.25 eV, which is too narrow for a finite field.", "HSE06's highest filled and lowest empty levels at Γ may be a defect's.", "HSE06's shift is how much further apart it puts the six levels on each side of the gap, on average, than r²SCAN does.", "Tauc's line is fitted to the cells' mean r²SCAN spectrum of independent electrons, raised by HSE06's shift, where α is 100,000 to 400,000 cm⁻¹.", "The cells that have a spectrum have a mean density of 5.764 g/cm³.", "These cells' mean spectrum absorbs at the index's wavelength (α is about 40,000 cm⁻¹), so that figure is the real part."]}, "run_times": ["melt and quench on a learned NEP in LAMMPS, and an anneal on PET-MAD-S 1.6, 6 runs (100 atoms): 979 to 1,253 s each on 4 vCPUs (AMD EPYC).", "r²SCAN+rVV10 relaxation in our DFT code, 6 runs (100 atoms): 136 to 296 s each on 8 vCPUs (AMD EPYC, Intel Xeon).", "r²SCAN optical spectrum and HSE06 levels in our DFT code, 6 runs (100 atoms): 119 to 188 s each on 16 vCPUs (AMD EPYC)."]}